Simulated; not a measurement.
{"guest": "B", "face": "γ-TiAl(110)", "about": "B in place of Ti, from the face inwards. That bears on whether it gathers at the face of a growing film of TiAl, or is buried in it. The face was cut from the crystal with a = 2.81, c = 4.06 Å, with Al outermost. Its indices are those of the usual four-atom cell, whose a is √2 times that one. In r²SCAN+rVV10 a thinner clean slab has a lower magnetic state, which isn't used.", "method": "Plane-wave PAW DFT in VASP 6.6.1, with its usual datasets at 450 eV. rev-vdW-DF2 made the structures, from the proposals of the learned potential PET-MAD. RPBE, BEEF-vdW and r²SCAN+rVV10 are single points on those, with all lengths scaled to each one's own lattice. The face is an ideal one, in a small cell with no other defect, and energies are electronic unless they say otherwise. The slab is Al30Ti24, 11.2 Å thick with its lowest 18 atoms held, in a cell of 0.68 nm² by 24.7 Å. Its k-mesh is 3×3 for structures and 4×4 shifted for energies, which are extrapolated from a Gaussian smearing of 0.2 eV, and have a dipole correction. The slab's runs have no spin, and each state was tested for a magnet from one start in rev-vdW-DF2. Against rev-vdW-DF2's, lengths are +1.2% in RPBE, +0.4% in BEEF-vdW, +0.0% in r²SCAN+rVV10. The guest is counted from BH3 less 3/2 H2, in the gas, and the atom that it replaces from solid Ti, which needn't be in equilibrium with this compound.", "search": "One Ti atom was replaced in each of 2 of its planes. At each site, PET-MAD relaxed 32 starts up to 1.5 Å off the site, and DFT the lowest one or two that stayed within 2.4 Å of it and left the other atoms on theirs. Any structure in which whole planes of the film had slid was set aside, even if lower, since these values are for the unfaulted film. The guest may be lower between the atoms, on top of the face, or where a neighbour has filled the site, none of which is sought here, and nor is any barrier.", "known_errors": ["Our check against measurements, mostly quoted ones, had only lone atoms in pure metals, with no halogen and only two on a lattice site. It added the interstitials' zero-point energies. For the deepest H's energy against the enthalpy of solution in the bulk, in 14 cases (H), rev-vdW-DF2 was off by a mean 0.11 eV (24% of their mean size), and by 21% in the changes between them, which met our mark. The first figure is 42% in RPBE, 52% in BEEF-vdW and 23% in r²SCAN+rVV10. For the face's state against the deepest, beside the enthalpy of segregation, in 15 cases (C, S, Si and H), rev-vdW-DF2 was off by a mean 0.29 eV (23% of their mean size), and by 56% in the changes between them, which missed our mark. The first figure is 25% in RPBE, 25% in BEEF-vdW and 30% in r²SCAN+rVV10. Those on a lattice site were off by 0.70 eV (50%) and 0.75 eV (79%), against measurements that we had marked beforehand as weak.", "In random samples, the differences between a case's states and tops moved by a mean 0.01 eV (1% of their mean size) and at most 0.10 eV, in 174 cases, with two more k-points each way in rev-vdW-DF2. Lone atoms' formation energies then moved by a mean 0.01 eV (1% of their mean size) and at most 0.14 eV, in 171 cases. The Bader charges' grid wasn't tested.", "Our DFT code, a second code with its own datasets, differed on the energies between states and tops by a mean 0.02 eV (1% of their mean size) and at most 0.14 eV, in 122 cases, and in r²SCAN+rVV10 by a mean 0.02 eV (1% of their mean size) and at most 0.15 eV, in 122 cases. It didn't repeat the formation energies.", "On lattice sites, a larger slab moved those differences in rev-vdW-DF2 by a mean 0.11 eV (13% of their mean size) and at most 0.53 eV, in 18 cases, and the formation energies by a mean 0.09 eV (5% of their mean size) and at most 0.59 eV, in 20 cases.", "Between the atoms, a larger slab moved those differences in rev-vdW-DF2 by a mean 0.08 eV (4% of their mean size) and at most 0.37 eV, in 9 cases, and the formation energies by a mean 0.05 eV (4% of their mean size) and at most 0.20 eV, in 9 cases.", "With three times the starts, on the same potential, 1 of 119 states and 1 of 15 tops were new or over 0.05 eV lower."], "sites": [{"site_under_the_outermost_atoms_Å": 1.3, "the_guest_lies": "in the site", "formation_energy_eV": {"rev-vdW-DF2": 0.8, "RPBE": 1.12, "BEEF-vdW": 1.06, "r²SCAN+rVV10": 1.06, "range": "0.32 eV, 32% of their mean size", "signs": "agree"}, "energy_over_that_at_4.2_Å_eV": {"rev-vdW-DF2": 0.17, "RPBE": 0.18, "BEEF-vdW": 0.14, "r²SCAN+rVV10": 0.17, "range": "0.04 eV, 24% of their mean size", "signs": "agree"}, "in_rev-vdW-DF2": {"move_off_the_site_Å": 0.59, "height_over_the_clean_face's_outermost_atoms_Å": -0.72, "nearest_neighbours_Å": {"Al": [2.42, 2.42, 2.45, 2.45], "Ti": [2.69, 2.7]}, "bader_charge_e": -1.65, "largest_move_of_a_film_atom_Å": 0.23, "it_and_its_neighbours_Å": "B 0.00 0.00 -0.72; Al -2.26 0.56 -0.06; Al 2.26 -0.57 -0.06; Al 1.43 1.89 -0.07; Al -1.43 -1.89 -0.07; Ti -0.86 2.46 -1.41; Ti 0.86 -2.46 -1.41"}}, {"site_under_the_outermost_atoms_Å": 4.2, "the_guest_lies": "in the site", "formation_energy_eV": {"rev-vdW-DF2": 0.63, "RPBE": 0.94, "BEEF-vdW": 0.92, "r²SCAN+rVV10": 0.89, "range": "0.31 eV, 37% of their mean size", "signs": "agree"}, "in_rev-vdW-DF2": {"move_off_the_site_Å": 0.18, "height_over_the_clean_face's_outermost_atoms_Å": -4.23, "nearest_neighbours_Å": {"Ti": [2.48, 2.5, 2.57, 2.58], "Al": [2.68, 2.69, 2.74, 2.74, 2.92, 2.94, 2.98, 3.0]}, "bader_charge_e": -1.26, "largest_move_of_a_film_atom_Å": 0.41, "it_and_its_neighbours_Å": "B 0.00 0.00 -4.23; Ti -0.14 -0.06 -6.70; Ti -0.15 -0.06 -1.73; Ti -1.01 2.36 -4.20; Ti 0.71 -2.48 -4.20; Al 1.34 1.91 -5.54; Al 2.23 -0.69 -5.56; Al 1.34 1.93 -2.83; Al 2.25 -0.69 -2.82; Al -2.54 0.56 -5.57; Al -1.64 -2.05 -5.55; Al -2.56 0.57 -2.81; Al -1.66 -2.08 -2.82"}}], "doubts": ["Some of these results are doubtful; see the notes after them."], "notes_on_the_results": {"doubts": ["The state at 1.3 Å isn't the lowest that was found. A structure with one of the film's atoms moved by over 1.5 Å lies 0.04 eV lower, in rev-vdW-DF2 on the structures' mesh, and such structures weren't sought for themselves."]}, "run_times": ["rev-vdW-DF2 single points on a crystal at several volumes in VASP, 2 runs (2 atoms): 267 to 539 s each on 16 vCPUs (AMD EPYC, Intel Xeon).", "RPBE single points on a crystal at several volumes in VASP, 2 runs (2 atoms): 44 to 63 s each on 16 vCPUs (AMD EPYC).", "BEEF-vdW single points on a crystal at several volumes in VASP, 2 runs (2 atoms): 256 to 542 s each on 16 vCPUs (AMD EPYC, Intel Xeon).", "r²SCAN+rVV10 single points on a crystal at several volumes in VASP, 2 runs (2 atoms): 143 to 160 s each on 16 vCPUs (AMD EPYC).", "a search with the learned potential PET-MAD, 3 runs (54 atoms): 42 to 56 s each on 16 vCPUs (AMD EPYC, Intel Xeon).", "rev-vdW-DF2 relaxation of a slab in VASP, with the learned potential PET-MAD choosing the steps, 7 runs (54 atoms): 562 to 1,304 s each on 16 vCPUs (AMD EPYC, Intel Xeon).", "rev-vdW-DF2 single point on a slab in VASP, with Bader's charges by critic2, 3 runs (54 atoms): 533 to 651 s each on 16 vCPUs (AMD EPYC).", "RPBE, BEEF-vdW and r²SCAN+rVV10 single points on a slab in VASP, 3 runs (54 atoms): 2,292 to 2,716 s each on 16 vCPUs (AMD EPYC).", "rev-vdW-DF2 test for spin in VASP, 3 runs (54 atoms): 899 to 2,015 s each on 16 vCPUs (AMD EPYC, Intel Xeon).", "rev-vdW-DF2 relaxation of a molecule, and its single points in four functionals, in VASP, 2 runs (2 to 4 atoms): 132 to 462 s each on 16 vCPUs (AMD EPYC)."]}